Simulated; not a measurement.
{"material": "amorphous Ge₃₉Te₆₁", "family": "selector and phase-change alloys", "design": {"base": "Ge", "second": "Te", "second_percent": 61, "third": null, "third_percent": 0, "fourth": null, "fourth_percent": 0}, "nominal_atomic_percent": {"Ge": 39.0, "Te": 61.0}, "method": "A learned potential (a NEP) cooled 6 melts of about 100 atoms (starting temperature 1200 K) at 0.7 to 2.1 K/ps, under 0.3 GPa, and another, PET-MAD, annealed them. r²SCAN+rVV10 then relaxed each glass's atoms and volume at 0 K. The melts were cooled under a load, which was chosen to bring six trial glasses near their measured densities. So fast a quench leaves more disorder than a real glass has, and the composition may really crystallise or unmix. The cells were relaxed in r²SCAN+rVV10 at one k-point, without spin, first by VASP and then more tightly by our DFT code, which moved a cell's atoms by up to 0.89 Å. The density, the neighbours, the spectrum and HSE06's levels are our DFT code's, of the cells as it left them. The moduli, the formation energy and any dielectric constant are VASP's, of the cells as VASP had left them. A cell counts as relaxed if no force is over 0.15 eV/Å. A learned potential proposes how the ions follow a strain or a field, and directions in which it slides are pinned. That can leave one cell's modulus a fifth too high. The moduli are Voigt's averages, an upper bound. Neighbours are counted within 0.4 Å of the sum of their covalent radii but not across four-membered rings, and their means are over the atoms. The mean bond length averages each kind of bond's median. The formation energy is from the elements' crystals and molecules, whose runs had their own cutoff and k-meshes, with no correction. The electrons' responses are plain r²SCAN's. The spectrum is our DFT code's, of independent electrons on a 2×2×2 mesh, with the empty bands raised by HSE06's shift. Tauc's line is fitted where α is 100,000 to 400,000 per cm. The index is at 1550 nm, from that spectrum alone. The index leaves out the defects' absorption, below the Tauc gap or under 0.25 eV in r²SCAN. A nearly gapless cell's index can be a fifth from the others'. The gap between a cell's HSE06 levels is left out where its gap at Γ in r²SCAN+rVV10 is under 0.25 eV, as such a cell may have a lower state with spin. In plain r²SCAN the mean gap of the cells whose HSE06 gaps are given is 0.43 eV at Γ, but 0.25 eV on the spectrum's mesh, so a gap at Γ can overstate a cell's band gap.", "check_against_measurements": {"summary": "Against measurements on chalcogenide films and glasses, this method's mean error, and its root-mean-square error in a change, were: density 3% low and 4% (32 cases, and 1 with no value); Young's modulus 14% low and 20% (32 cases); index 7% high and 11% (18 cases); dielectric constant κ 4% high and 24% (8 cases, and 2 with no value); Tauc gap 22% low and 29% (27 cases). Over amorphous materials of all sorts, they were 1% high and 2% for 50 bond lengths, and 1% high and 13% for 53 coordination numbers. Between like materials the Tauc gap did no better than predicting no change. There were too few cases to judge dielectric constant κ. No formation energy or thermal conductivity was compared. The check didn't have our DFT code's relaxation, spectra and levels, so the errors with those are untested.", "properties": {"density": {"bar": "met", "least_change_taken_as_resolved": "10%"}, "Young's modulus": {"bar": "missed, with an error in a change of 20%, against a bar of 13% and 44% for predicting no change", "least_change_taken_as_resolved": "22%"}, "refractive index": {"bar": "missed, with an error in a change of 11%, against a bar of 3.5% and 22% for predicting no change", "least_change_taken_as_resolved": "13%"}, "mean bond length": {"bar": "missed, with an error in a change of 2.7% among films, against a bar of 2% and 22% for predicting no change", "least_change_taken_as_resolved": "4%"}, "mean coordination number": {"bar": "missed, with an error in a change of 13% (15% among films), against a bar of 10% and 69% for predicting no change", "least_change_taken_as_resolved": "17%"}}, "failed": {"Tauc gap, between like materials": "an error in a change of 29%, against a bar of 9% and 24% for predicting no change"}}, "density_g_per_cm3": {"mean": 5.53, "standard_error": 0.025, "cells": 6}, "youngs_modulus_gpa": null, "refractive_index": {"mean": 4.599, "standard_error": 0.09, "cells": 6}, "tauc_gap_ev": {"mean": 0.351, "standard_error": 0.045, "cells": 6}, "mean_coordination": {"mean": 2.823, "standard_error": 0.022, "cells": 6}, "mean_bond_length_angstrom": {"mean": 2.706, "standard_error": 0.01, "cells": 6}, "formation_energy_ev_per_atom": {"mean": 0.058, "standard_error": 0.002, "cells": 6}, "reuss_lower_bound_on_youngs_modulus_gpa": null, "neighbours": {"Ge": {"Ge": {"number": 0.282, "median_distance_angstrom": 2.548}, "Te": {"number": 3.214, "median_distance_angstrom": 2.699}}, "Te": {"Ge": {"number": 2.055, "median_distance_angstrom": 2.699}, "Te": {"number": 0.339, "median_distance_angstrom": 2.873}}}, "spectrum": {"note": "Near and below the gap it includes the defect states that so fast a quench leaves. There one cell's transition can dominate, and so coarse a mesh can exaggerate it. Points that those lowest transitions dominate are left out.", "photon_energy_ev": [0.9, 1.4, 1.9, 2.4, 2.9, 3.4], "epsilon_2": [9.279, 13.286, 14.358, 14.999, 15.563, 15.519]}, "each_cells_hse06_gap_between_levels_at_gamma_ev": [0.639, 0.658, 0.692, null, null, null], "hse06_shift_of_the_spectrum_ev": 0.248, "each_cells_refractive_index": [4.53, 4.723, 4.837, 4.245, 4.485, 4.788], "notes_on_the_results": {"why_null": "Values of youngs_modulus_gpa and reuss_lower_bound_on_youngs_modulus_gpa that aren't known to be sound are left out.", "remarks": ["4 of the 6 melts showed Bragg peaks at first, and ended amorphous only when cooled again, faster.", "Cell 1 gave no response to a field. As VASP had left it, its gap in r²SCAN is under 0.25 eV on the spectrum's finer mesh, which is too narrow for a finite field, and its response is left out.", "Cell 2 gave no response to a field. As VASP had left it, its ε∞ was very uneven or far too large, as a level in the gap can make it, and is left out.", "Cell 4 gave no response to a field. As VASP had left it, its gap in r²SCAN is under 0.25 eV, which is too narrow for a finite field.", "HSE06's highest filled and lowest empty levels at Γ may be a defect's.", "HSE06's shift is how much further apart it puts the six levels on each side of the gap, on average, than r²SCAN does.", "Tauc's line is fitted to the cells' mean r²SCAN spectrum of independent electrons, raised by HSE06's shift, where α is 100,000 to 400,000 cm⁻¹.", "The cells that have a spectrum have a mean density of 5.530 g/cm³.", "These cells' mean spectrum absorbs at the index's wavelength (α is about 80,000 cm⁻¹), so that figure is the real part."]}, "run_times": ["melt and quench on a learned NEP in LAMMPS, and an anneal on PET-MAD-S 1.6, 6 runs (100 atoms): 692 to 911 s each on 4 vCPUs (Intel Xeon).", "r²SCAN+rVV10 relaxation in our DFT code, 6 runs (100 atoms): 95 to 320 s each on 8 vCPUs (Intel Xeon).", "r²SCAN optical spectrum and HSE06 levels in our DFT code, 6 runs (100 atoms): 210 to 356 s each on 16 vCPUs (Intel Xeon)."]}